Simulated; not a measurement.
{"title": "H* + H* → H₂(g), at two top atoms that face each other across a trough (Ga–H and As–H) on GaAs(110)", "sort": "recombinative desorption", "process": "epitaxy on GaAs from the vapour, or its doping, pretreatment or contamination", "equation": "H* + H* → H₂(g)", "surface": "GaAs(110): unreconstructed, and the face of cleavage rather than the usual one of growth. It is clean but for the reacting site. The site is two top atoms that face each other across a trough (Ga and As), which each bear H. In the equation, * marks a group on the surface.", "series": [{"series": "recombinative desorption, as the site changes (reaction: H* + H* → H₂(g); crystal: GaAs; face: (110); cover of the other sites: none)", "what_changes": "the site", "here": "at two top atoms that face each other across a trough (Ga–H and As–H)"}, {"series": "recombinative desorption, as the reaction changes (crystal: GaAs; face: (110); cover of the other sites: none; site: two top atoms that face each other across a trough)", "what_changes": "the reaction", "here": "H* + H* → H₂(g), at two top atoms that face each other across a trough (Ga–H and As–H)"}, {"series": "recombinative desorption, as the crystal changes (reaction: H* + H* → H₂(g); face: (110); cover of the other sites: none; site: two top atoms that face each other across a trough)", "what_changes": "the crystal", "here": "GaAs, at two top atoms that face each other across a trough (Ga–H and As–H)"}], "method": {"slab": "The slab has 5 atomic layers, and was built at the bulk's r²SCAN+rVV10 lattice constants. Its lowest layer is held, as is the underside's ending of H. The top's reconstruction and cover were chosen, and weren't tested against others. For this record DFT relaxed all but the 24 held atoms of the slab's 74 (Ga₃₀As₃₀H₁₄), in a periodic cell of 11.98 by 11.30 Å at 90° (1.35 nm²) that is 25 Å high.", "dft": "Plane-wave PAW DFT in our DFT code, with a cutoff of 510 eV (around which the plane waves fade out), a 2×2 mesh of k-points shifted from Γ by 0.5 and 0.5 of a step, Gaussian smearing of 0.02 eV and a dipole correction. Each gas is one molecule in a box, at the same cutoff. Structures were converged on r²SCAN+rVV10's own forces, to 0.03 eV/Å unless a doubt says otherwise, by our optimiser, in which a learned potential only chooses the next point. Each energy is then a single point with a search for lower electronic states, magnetic ones included. The values in HSE06-D3(BJ), rev-vdW-DF2, RPBE and ωB97M-V are such single points on r²SCAN+rVV10's structures, and not those methods' own minima or saddles. RPBE has no dispersion term, so can put a state that dispersion binds, as it does a large adsorbed molecule, far too high.", "search": "Paths were searched with the potential PET-MAD (PET-MAD-S 1.6, learned from r²SCAN without spin), with D3(BJ) added. From 1 choice of reacting atoms it relaxed 95 poses with the bonds half made, tried to climb from 1 of them to saddles, and drove the bonds from 10 other starts, and found 11 paths, repeats included. One of the lowest paths was then tried in DFT. Each saddle has a negative curvature in DFT, and was followed down on both sides. A lower path, or another reaction altogether, may exist.", "zero_point_terms": "They are harmonic, from the vibrations of 10 atoms at and around the reacting bonds, with all the others held. Each is for r²SCAN+rVV10's own states, and needn't suit a method whose value is between others.", "warnings": "The optimiser's points go through the program's interface for dynamics, which can warn of a trajectory's energy whenever the search jumps to an unrelated structure. A real change of electronic state at a given structure shows against its single point, and is then listed as a doubt."}, "known_errors": ["This sort of step missed our check against measurements. Against 6 measured barriers to the desorption of H₂ from Si, Ge and diamond, and of HCl and HBr from Ge, with zero-point terms added and the lowest of our mechanisms for each, r²SCAN+rVV10 was off by 0.33 eV on average (15% of their mean size), and too high in 4. On the same structures the error was 0.34 eV (15%) in HSE06-D3(BJ), 0.43 eV (19%) in rev-vdW-DF2, 0.49 eV (21%) in RPBE. Of 8 differences over 0.3 eV between those cases, r²SCAN+rVV10 had the right sign in 8, and was off by 0.63 eV (39%) on average. Most of the references rest on desorption peaks with an assumed prefactor, and are uncertain by about 15%. The largest misses, on diamond, are each for one mechanism. ", "In 94 random steps of this kind, a second search with two to four times the tries found a path more than 0.1 eV lower, or one with no barrier, in 6, where barriers averaged 1.0 eV. Six slower ones hadn't ended, and neither search can find a mechanism that wasn't among its routes.", "On our structures, mostly of non-metals, VASP's single points repeated 133 of r²SCAN+rVV10's barriers to 0.008 eV on average (1% of their mean size), and 159 reaction energies to 0.012 eV (1%). A finer k-mesh moved such values by under 0.01 eV on average (under 1%), and by 0.17 eV at most.", "Energies are electronic ones, extrapolated to no smearing, with no zero-point, thermal or entropy terms and no spin–orbit coupling. They hold for this slab and coverage, and the slab's size wasn't varied for this case."], "reacting_bonds": {"site_and_mechanism": "the two groups join and leave", "bonds_to_form": ["H73–H74"], "bonds_to_break": ["Ga5–H73", "As8–H74"]}, "outcome": "One saddle was found on the path.", "values": [{"quantity": "barrier", "definition": "The energy of the saddle less that of the surface before the step.", "eV": {"r²SCAN+rVV10": 0.66, "HSE06-D3(BJ)": 0.73, "rev-vdW-DF2": 0.54, "RPBE": 0.56, "ωB97M-V": 1.02}, "agreement": "The slab's 4 methods with dispersion span 0.48 eV, or 73% of r²SCAN+rVV10's value.", "zero_point_term_to_add_eV": {"r²SCAN+rVV10": -0.1}}, {"quantity": "reverse barrier", "definition": "The energy of the saddle less that of the path's end.", "eV": {"r²SCAN+rVV10": 0.95, "HSE06-D3(BJ)": 1.02, "rev-vdW-DF2": 0.92, "RPBE": 1.0, "ωB97M-V": 1.32}, "agreement": "The slab's 4 methods with dispersion span 0.40 eV, or 42% of r²SCAN+rVV10's value.", "zero_point_term_to_add_eV": {"r²SCAN+rVV10": -0.04}}, {"quantity": "reaction energy", "definition": "The energy of the products apart less that of the surface before the step. It's negative where the step releases energy. The surface after is the lowest of 2 relaxed forms.", "eV": {"r²SCAN+rVV10": -0.2, "HSE06-D3(BJ)": -0.18, "rev-vdW-DF2": -0.32, "RPBE": -0.5, "ωB97M-V": -0.19}, "agreement": "The slab's 4 methods with dispersion agree on the sign, and span 0.14 eV, or 70% of r²SCAN+rVV10's value. RPBE, without dispersion, has the same sign as r²SCAN+rVV10.", "zero_point_term_to_add_eV": {"r²SCAN+rVV10": -0.11}}, {"quantity": "reaction energy before anything leaves", "definition": "The energy of the path's end less that of the surface before the step.", "eV": {"r²SCAN+rVV10": -0.28, "HSE06-D3(BJ)": -0.29, "rev-vdW-DF2": -0.38, "RPBE": -0.44, "ωB97M-V": -0.3}, "agreement": "The slab's 4 methods with dispersion agree on the sign, and span 0.10 eV, or 36% of r²SCAN+rVV10's value. RPBE, without dispersion, has the same sign as r²SCAN+rVV10.", "zero_point_term_to_add_eV": {"r²SCAN+rVV10": -0.06}}, {"quantity": "desorption energy of what leaves", "definition": "The energy of the products apart less that of the path's end. It includes the surface's relaxation afterwards, and no barrier to it was searched for.", "eV": {"r²SCAN+rVV10": 0.08, "HSE06-D3(BJ)": 0.11, "rev-vdW-DF2": 0.06, "RPBE": -0.06, "ωB97M-V": 0.12}, "agreement": "The slab's 4 methods with dispersion agree on the sign, and span 0.06 eV. RPBE, without dispersion, has the opposite sign to r²SCAN+rVV10.", "zero_point_term_to_add_eV": {"r²SCAN+rVV10": -0.05}}], "rate_constants": {"about": "log₁₀ of rates in s⁻¹ over one saddle at one site, by harmonic transition-state theory. Each takes its method's energies, and r²SCAN+rVV10's quantum vibrations of the atoms that the zero-point terms cover, with those under 50 cm⁻¹ raised to that. The spread is that of the methods with dispersion. It isn't the whole error, since tunnelling, other paths, anharmonic motion and the other atoms' entropy are left out. None is given where a barrier is too low for the theory, or from a molecule that the method binds by under 3kT. They haven't been checked against measurements, and aren't rates of growth or etching.", "tables": [{"of": "From the surface before the step over the saddle.", "rates": [{"celsius": 400, "log10_per_second": {"r²SCAN+rVV10": 8.5, "HSE06-D3(BJ)": 8.0, "rev-vdW-DF2": 9.5, "RPBE": 9.3, "ωB97M-V": 5.9}, "spread_in_decades": 3.6}, {"celsius": 550, "log10_per_second": {"r²SCAN+rVV10": 9.3, "HSE06-D3(BJ)": 8.9, "rev-vdW-DF2": 10.1, "RPBE": 10.0, "ωB97M-V": 7.2}, "spread_in_decades": 2.9}, {"celsius": 700, "log10_per_second": {"r²SCAN+rVV10": 9.9, "HSE06-D3(BJ)": 9.6, "rev-vdW-DF2": 10.6, "RPBE": 10.4, "ωB97M-V": 8.1}, "spread_in_decades": 2.5}]}]}, "states": {"about": "All of these are r²SCAN+rVV10's, unless a key names another method. An atom's number is its place in the cell, and a bonded neighbour is any atom within about 1.3 times the sum of the covalent radii, which at a saddle can be a mere contact. Energies count from the surface before the step, with any arriving gas far away. An imaginary wavenumber is from DFT's curvature along a direction that the optimiser's model gave, so its size is a lower limit. Stiff vibrations are the harmonic ones above 1300 cm⁻¹, of the atoms around the reacting bonds alone. A slab's gap and edges are those of the whole thin slab at its k-points, surface states and underside included, so they aren't the material's own. Those points omit Γ, so they can overstate even the slab's gap, and serve only to compare states. Where a molecule has no bound empty level, its LUMO is a state of its box. The dipole is the whole cell's, and is positive where its positive end is on top.", "in_order": [{"state": "the surface before the step", "is": "a minimum", "energy_eV": 0.0, "lengths_Å": {"H73–H74": 3.16, "Ga5–H73": 1.56, "As8–H74": 1.51}, "stiff_vibrations_per_cm": [1890, 2207], "bonded_neighbours_Å": {"Ga5": "H73 1.56, As3 2.48, As2 2.48, As17 2.49", "As8": "H74 1.51, Ga11 2.46, Ga10 2.46, Ga20 2.51", "H73": "Ga5 1.56", "H74": "As8 1.51"}, "bader_charges_e": {"Ga5": 0.83, "As8": -0.33, "H73": -0.38, "H74": -0.18}, "gap_eV": {"r²SCAN+rVV10": 1.71, "HSE06-D3(BJ)": 2.11}, "band_edges_from_the_vacuum_eV": {"r²SCAN+rVV10": {"highest_filled": -5.43, "lowest_empty": -3.73}, "HSE06-D3(BJ)": {"highest_filled": -5.61, "lowest_empty": -3.51}}, "dipole_e_Å": -0.12}, {"state": "the path's start", "is": "a minimum", "energy_eV": 0.0, "lengths_Å": {"H73–H74": 3.16, "Ga5–H73": 1.56, "As8–H74": 1.51}}, {"state": "the saddle", "is": "a saddle", "energy_eV": 0.66, "lengths_Å": {"H73–H74": 1.23, "Ga5–H73": 1.74, "As8–H74": 1.72}, "angles_deg": {"Ga5–H73–H74": 141, "As8–H74–H73": 161}, "imaginary_wavenumber_per_cm": 1105, "stiff_vibrations_per_cm": [1398], "bonded_neighbours_Å": {"Ga5": "H73 1.74, As17 2.43, As2 2.47, As3 2.53", "As8": "H74 1.72, Ga11 2.43, Ga20 2.49, Ga10 2.50", "H73": "Ga5 1.74", "H74": "As8 1.72"}, "bader_charges_e": {"Ga5": 0.78, "As8": -0.55, "H73": -0.32, "H74": 0.04}, "gap_eV": {"r²SCAN+rVV10": 1.67, "HSE06-D3(BJ)": 2.06}, "dipole_e_Å": -0.09}, {"state": "the path's end", "is": "a minimum", "energy_eV": -0.28, "lengths_Å": {"H73–H74": 0.75, "Ga5–H73": 2.73, "As8–H74": 3.41}, "stiff_vibrations_per_cm": [4329], "bonded_neighbours_Å": {"Ga5": "As17 2.41, As2 2.42, As3 2.42", "As8": "Ga10 2.42, Ga11 2.42, Ga20 2.47", "H73": "H74 0.75", "H74": "H73 0.75"}, "bader_charges_e": {"Ga5": 0.7, "As8": -0.64, "H73": -0.01, "H74": 0.01}, "gap_eV": {"r²SCAN+rVV10": 1.75, "HSE06-D3(BJ)": 2.13}, "dipole_e_Å": -0.08}, {"state": "the surface after the step", "is": "a minimum", "bonded_neighbours_Å": {"Ga5": "As17 2.41, As2 2.42, As3 2.42", "As8": "Ga11 2.42, Ga10 2.42, Ga20 2.47"}, "bader_charges_e": {"Ga5": 0.68, "As8": -0.63}, "gap_eV": {"r²SCAN+rVV10": 1.73, "HSE06-D3(BJ)": 2.12}, "band_edges_from_the_vacuum_eV": {"r²SCAN+rVV10": {"highest_filled": -5.48, "lowest_empty": -3.75}, "HSE06-D3(BJ)": {"highest_filled": -5.66, "lowest_empty": -3.54}}, "dipole_e_Å": -0.12}, {"state": "the leaving gas", "is": "a molecule of H₂", "lengths_Å": {"H73–H74": 0.74}, "stiff_vibrations_per_cm": [4428], "bonded_neighbours_Å": {"H73": "H74 0.74", "H74": "H73 0.74"}, "bader_charges_e": {"H73": 0.0, "H74": 0.0}, "homo_lumo_gap_eV": {"r²SCAN+rVV10": 10.91, "HSE06-D3(BJ)": 11.49}}]}, "structures": {"about": "Positions in Å of the reacting groups and the atoms that hold them, with the vacuum along +z. The slab is periodic in its plane, so two bonded atoms may be printed a cell apart. The minima and saddles are r²SCAN+rVV10's.", "the path's start": "As2 4.02 1.14 15.52; As3 7.95 1.15 15.51; Ga5 5.98 2.66 15.36; As8 4.00 7.08 15.10; Ga10 1.79 8.10 14.80; Ga11 6.22 8.12 14.81; As17 6.00 4.08 13.31; Ga20 4.04 5.48 13.17; H73 5.96 3.67 16.55; H74 4.01 6.14 16.27", "the saddle": "As2 3.96 1.21 15.52; As3 7.83 1.36 15.57; Ga5 5.80 2.82 15.18; As8 4.14 6.76 15.28; Ga10 1.95 7.90 14.86; Ga11 6.18 8.00 14.80; As17 6.00 4.13 13.15; Ga20 4.04 5.54 13.12; H73 5.31 4.22 16.09; H74 4.69 5.27 15.95", "the path's end": "As2 3.99 1.15 15.49; As3 7.99 1.15 15.49; Ga5 5.99 2.35 14.84; As8 4.00 6.80 15.49; Ga10 1.99 7.99 14.82; Ga11 5.99 7.99 14.82; As17 5.99 4.17 13.26; Ga20 3.99 5.59 13.33; H73 6.14 3.69 17.21; H74 5.76 4.24 16.89"}, "run_times": ["relaxations with the learned potential PET-MAD and D3(BJ) (74 atoms): 44 s on 8 vCPUs (AMD EPYC).", "search for the step's paths with the learned potential PET-MAD and D3(BJ) (74 atoms): 245 s on 16 vCPUs (Intel Xeon).", "r²SCAN+rVV10 relaxation in our DFT code, with the learned potential PET-MAD choosing the steps, 3 runs (72 to 74 atoms): 65 to 164 s each on 16 vCPUs (AMD EPYC, Intel Xeon).", "r²SCAN+rVV10 single point in our DFT code, with a search for lower electronic states, 7 runs (72 to 74 atoms): 103 to 1,133 s each on 16 vCPUs (AMD EPYC, Intel Xeon).", "r²SCAN+rVV10 search for saddles and their ends in our DFT code, with the learned potential PET-MAD choosing the steps (74 atoms): 524 s on 16 vCPUs (AMD EPYC).", "r²SCAN+rVV10 relaxation of a molecule in our DFT code, with the learned potential PET-MAD choosing the steps (2 atoms): 32 s on 8 vCPUs (Intel Xeon).", "r²SCAN+rVV10 single point of a molecule in our DFT code, with a search for lower electronic states (2 atoms): 22 s on 8 vCPUs (AMD EPYC).", "rev-vdW-DF2 single point of a molecule in our DFT code, with a search for lower electronic states (2 atoms): 11 s on 8 vCPUs (AMD EPYC).", "RPBE single point of a molecule in our DFT code, with a search for lower electronic states (2 atoms): 9 s on 8 vCPUs (AMD EPYC).", "HSE06-D3(BJ) single point of a molecule in our DFT code, with a search for lower electronic states (2 atoms): 12 s on 8 vCPUs (AMD EPYC).", "ωB97M-V single point of a molecule in our DFT code, with a search for lower electronic states (2 atoms): 35 s on 8 vCPUs (AMD EPYC).", "rev-vdW-DF2 single point in our DFT code, with a search for lower electronic states (74 atoms): 115 s on 16 vCPUs (Intel Xeon).", "RPBE single point in our DFT code, with a search for lower electronic states (74 atoms): 222 s on 16 vCPUs (Intel Xeon).", "HSE06-D3(BJ) single point in our DFT code, with a search for lower electronic states (74 atoms): 22 s on one H100.", "ωB97M-V single point in our DFT code, with a search for lower electronic states (74 atoms): 57 s on one H100.", "rev-vdW-DF2 single points on 3 structures in our DFT code, with a search for lower electronic states (74 atoms): 298 s on 16 vCPUs (Intel Xeon).", "RPBE single points on 3 structures in our DFT code, with a search for lower electronic states (74 atoms): 269 s on 16 vCPUs (Intel Xeon 6975P-C).", "HSE06-D3(BJ) single points on 3 structures in our DFT code, with a search for lower electronic states (74 atoms): 62 s on one H100.", "ωB97M-V single points on 3 structures in our DFT code, with a search for lower electronic states (74 atoms): 204 s on one H100.", "r²SCAN+rVV10 force constants by finite differences in our DFT code, 4 runs (72 to 74 atoms): 861 to 2,452 s each on 16 vCPUs (AMD EPYC, Intel Xeon).", "r²SCAN+rVV10 force constants by finite differences in our DFT code (2 atoms): 30 s on 8 vCPUs (AMD EPYC)."]}